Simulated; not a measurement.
{"reaction": "P(NMe2)3 + H2O → P(NMe2)2(OH) + HNMe2", "what": "Exchange of NMe2 in tris(dimethylamino)phosphine with H2O, in the gas", "ligands": {"NMe2": "dimethylamido", "OH": "hydroxo"}, "about": "Each species is calculated as one uncharged molecule in vacuum, in its lowest form found, whatever its form in a real solid, liquid or vapour. Molecules are chosen to fill series, and some have never been made.", "series": ["Exchange of NMe2 in M(NMe2)3 with H2O, in the gas", "Exchange of X in PX3 with H2O, in the gas", "Exchange of NMe2 in P(NMe2)3 with a co-reactant, in the gas"], "method": {"program": "The DFT code, in Gaussian basis sets, with all electrons and scalar relativity (X2C).", "structures": "Shapes, conformers and spins were searched with the learned potential OrbMol-v2. The lowest few of each spin were then relaxed in PBE0-D3(BJ), which also gave the harmonic vibrations. That used x2c-TZVPPall on C and H, and the energies' basis on other atoms.", "energies": "Single points on those structures, each with a search for lower electronic states, in x2c-TZVPPall (quadruple zeta from K on) with added diffuse functions, and with no counterpoise correction. Open shells are unrestricted, and so is a singlet where that lowers it. Each species has the spin that is lowest in ωB97M-V, which is the main method. ωB97M(2) is a double hybrid.", "CCSD(T)": "On restricted Hartree–Fock orbitals, in x2c-TZVPPall, plus MP2's change on going to x2c-QZVPPall with added diffuse functions. Hf to Hg instead have cc-pwCVTZ-PP and cc-pwCVQZ-PP, with core potentials. The valence is correlated, with any shells just under it, and the rest is frozen. It isn't extrapolated to a complete basis.", "thermal_terms": "An ideal gas at 1 bar, of rigid rotors with PBE0-D3(BJ)'s unscaled harmonic vibrations. The entropy of modes under about 100 cm⁻¹ is damped by Grimme's formula. Only one conformer counts, so entropies and free energies of floppy molecules are rough. All the methods share these terms, and the spin–orbit shift.", "charges_and_bond_orders": "Intrinsic charges and spin populations come from the DFT code's own form of intrinsic atomic orbitals, and bond orders are Wiberg–Mayer indices in similar orbitals.", "spin_orbit_coupling": "Only degenerate radicals' first-order lowering is counted, from their PBE0 orbitals, or for a free atom from the DFT code's built-in PBE atom."}, "check_against_measurements": "This reaction counts as unchecked, as the check had too few cases like it. On 30 measured exchange enthalpies (nearly all the mean, per ligand, of replacing all of a centre's halides, methyls or hydrides with HF or water), ωB97M-V is off by a mean of 5 kJ/mol (11%), and passes the marks that were set beforehand.", "check_of_the_search": "Of 139 random reactions that were searched again, with 2.5 times the effort and other random starts, 0 of 263 species and 2 of 32 saddles came out over 4 kJ/mol lower. The largest fall in a barrier was 41 kJ/mol (13%). The reaction enthalpies moved by a mean of 0.1 kJ/mol (0.04%). That leaves out 1 whose repeat hadn't ended.", "products_less_reactants": {"enthalpy_at_298_K_kJ_per_mol": {"ωB97M-V": -18.6, "PBE0-D3(BJ)": -14.5, "r²SCAN-D4": -20.5, "ωB97M(2)": -17.1, "CCSD(T)": -15.2}, "agreement": "The 5 values agree on its sign. They span 6 kJ/mol, or 32% of ωB97M-V's.", "its_parts_kJ_per_mol": {"ωB97M-V electronic energy": -21.3, "spin–orbit shift": 0.0, "PBE0-D3(BJ) zero-point energy": 6.9, "heating to 298 K": -4.2}, "PBE0-D3(BJ)_entropy_at_298_K_J_per_mol_K": 30, "ωB97M-V_Gibbs_energy_at_1_bar_kJ_per_mol": {"298 K": -27, "500 K": -34, "700 K": -41}, "D3(BJ)_dispersion's_part_of_PBE0's_value_kJ_per_mol": 13.3}, "barrier": {"path": "One step, in the reactant's spin, in which one molecule of the co-reactant binds to the centre, and passes a hydrogen to the leaving ligand's donor atom. No other mechanism was searched, and one may be faster. Any complex of the two reactants isn't calculated here. Where a Lewis acid meets a base such as NH3 or H2O, the barrier from their complex can be higher by 100 kJ/mol or more.", "search": "It's the lowest found in 32 tries with the learned potential OrbMol-v2, refined in PBE0-D3(BJ). Only the potential's own saddle, which lies close by, was followed downhill to both sides.", "check_against_measurements": "This kind of step is unchecked, as the check had no such case. A check on 9 measured activation energies (of β-hydride elimination from alkyls of B, Al and Ga, and of the decay of SiH4, Si2H6 and GeH4) missed its marks, as only 5 gave a saddle in PBE0. With ωB97M-V added for such saddles, 9 of the same cases give one, and ωB97M-V is off by a mean of 10 kJ/mol (6.3%), and most on Si2H6, whose saddle lies under its products. Its changes between like molecules are 83% off, and too few are clear for a verdict.", "from_the_separate_reactants_to_the_saddle_without_tunnelling": {"enthalpy_at_298_K_kJ_per_mol": {"ωB97M-V": 121.5, "PBE0-D3(BJ)": 119.4, "r²SCAN-D4": 107.7, "ωB97M(2)": 121.3, "CCSD(T)": 124.1}, "agreement": "The 5 values agree on its sign. They span 16 kJ/mol, or 13% of ωB97M-V's.", "its_parts_kJ_per_mol": {"ωB97M-V electronic energy": 119.1, "spin–orbit shift": 0.0, "PBE0-D3(BJ) zero-point energy": 9.4, "heating to 298 K": -7.0}, "PBE0-D3(BJ)_entropy_at_298_K_J_per_mol_K": -167, "ωB97M-V_Gibbs_energy_at_1_bar_kJ_per_mol": {"298 K": 171, "500 K": 204, "700 K": 237}, "D3(BJ)_dispersion's_part_of_PBE0's_value_kJ_per_mol": -13.0}, "saddle_in_PBE0-D3(BJ)": {"imaginary_wavenumber_cm⁻¹": 213, "breaking": [{"bond": "O–H", "length_Å": 1.557, "order": 0.18}, {"bond": "P–N", "length_Å": 1.933, "order": 0.59}], "forming": [{"bond": "N–H", "length_Å": 1.067, "order": 0.67}, {"bond": "P–O", "length_Å": 2.17, "order": 0.31}], "moving_hydrogen's_intrinsic_charge_e": 0.34, "centre's_intrinsic_charge_e": 0.94, "atoms_Å": "P 0.000 0.000 0.000; C -2.330 -0.618 1.407; N -1.404 0.384 0.921; C -1.171 1.390 1.941; H -2.584 -1.343 0.640; H -3.245 -0.104 1.721; H -1.933 -1.186 2.254; H -0.812 0.947 2.879; H -2.106 1.918 2.157; H -0.436 2.119 1.606; C -2.172 -0.236 -1.985; N -0.897 -0.776 -1.527; C 0.071 -0.896 -2.613; H -2.002 0.676 -2.555; H -2.803 -0.005 -1.131; H -2.671 -0.966 -2.625; H -0.353 -1.476 -3.434; H 0.343 0.098 -2.970; H 0.963 -1.397 -2.238; C 1.503 2.044 -0.936; N 0.161 1.594 -0.678; C -0.840 2.584 -0.971; H 1.666 2.275 -1.999; H 1.740 2.954 -0.366; H 2.210 1.266 -0.645; H -1.821 2.226 -0.665; H -0.870 2.838 -2.041; H -0.640 3.520 -0.429; O -0.385 -2.096 0.408; H -0.937 -1.699 -0.992; H 0.496 -2.451 0.523"}}, "rates": {"method": "Transition-state theory for this one path, with no tunnelling or recrossing, for a free precursor molecule in 100 Pa of the co-reactant. It's capped where the step or its reverse would outrun the collisions of hard spheres 5 Å across. Where the two bind by over about 90 kJ/mol, most of the precursor can be held as their complex, and reacts more slowly than this. It's the forward rate alone, in the high-pressure limit, so a small molecule at a reactor's pressure can be far slower, and a surface far faster. The rates aren't checked against measurements, and an error of 10 kJ/mol changes one 8-fold at 300 °C. The methods share their entropies, whose error can be tenfold too, and isn't in the spread.", "200 °C": {"log10_of_the_rate_per_s": {"ωB97M-V": -12.1, "PBE0-D3(BJ)": -11.8, "r²SCAN-D4": -10.6, "ωB97M(2)": -12.1, "CCSD(T)": -12.4}, "spread_across_methods_in_powers_of_ten": 1.8, "in_ωB97M-V": {"set_by": "the saddle", "ΔH_kJ_per_mol": 121, "log10_of_the_prefactor_of_exp(−ΔH/RT)_per_s": 1.3}}, "300 °C": {"log10_of_the_rate_per_s": {"ωB97M-V": -9.6, "PBE0-D3(BJ)": -9.4, "r²SCAN-D4": -8.4, "ωB97M(2)": -9.6, "CCSD(T)": -9.9}, "spread_across_methods_in_powers_of_ten": 1.5, "in_ωB97M-V": {"set_by": "the saddle", "ΔH_kJ_per_mol": 122, "log10_of_the_prefactor_of_exp(−ΔH/RT)_per_s": 1.4}}, "400 °C": {"log10_of_the_rate_per_s": {"ωB97M-V": -7.9, "PBE0-D3(BJ)": -7.7, "r²SCAN-D4": -6.8, "ωB97M(2)": -7.9, "CCSD(T)": -8.1}, "spread_across_methods_in_powers_of_ten": 1.3, "in_ωB97M-V": {"set_by": "the saddle", "ΔH_kJ_per_mol": 122, "log10_of_the_prefactor_of_exp(−ΔH/RT)_per_s": 1.6}}}, "species": [{"species": "P(NMe2)3", "name": "tris(dimethylamino)phosphine", "formula": "C6H18N3P", "spin": "singlet", "starts_relaxed": {"by the learned potential": 32, "by DFT, until clearly higher": 1}, "in_PBE0-D3(BJ)": {"bonds_to_the_centre": [{"ligand": "NMe2", "count": 1, "distances_Å": {"P–N": 1.734}, "bond_order": 0.83, "relaxed_force_constant_N_per_m": 336, "ligand's_intrinsic_charge_e": -0.31}, {"ligand": "NMe2", "count": 2, "distances_Å": {"P–N": 1.694}, "bond_order": 0.91, "relaxed_force_constant_N_per_m": 362, "ligand's_intrinsic_charge_e": -0.3}], "angles_degrees": {"N–P–N": [97, 98, 111]}, "centre's_charge_e": {"intrinsic": 0.92, "Bader": 2.1}, "dipole_moment_D": 1.17, "highest_filled_level_eV": -5.7, "orbital_gap_eV": 5.45, "zero_point_energy_kJ_per_mol": 655.1, "entropy_at_298_K_J_per_mol_K": 480, "strongest_harmonic_infrared_bands_[cm⁻¹,km/mol]": [[984, 192], [992, 196], [2970, 227], [2983, 168], [3033, 197]], "atoms_Å": "P 0.000 0.000 0.000; C -2.068 -1.007 1.376; N -1.380 0.220 1.026; C -1.124 1.013 2.213; H -2.280 -1.593 0.484; H -3.016 -0.761 1.862; H -1.489 -1.636 2.069; H -0.497 0.486 2.948; H -2.075 1.253 2.696; H -0.627 1.944 1.949; C -2.035 -0.252 -1.886; N -0.806 -0.727 -1.301; C -0.034 -1.582 -2.165; H -1.858 0.370 -2.774; H -2.591 0.333 -1.155; H -2.660 -1.098 -2.193; H -0.605 -2.479 -2.433; H 0.255 -1.081 -3.100; H 0.877 -1.896 -1.653; C 1.641 2.005 -0.688; N 0.298 1.637 -0.322; C -0.703 2.601 -0.706; H 1.757 2.140 -1.773; H 1.929 2.946 -0.204; H 2.335 1.228 -0.366; H -1.680 2.285 -0.343; H -0.757 2.730 -1.796; H -0.475 3.579 -0.268"}}, {"species": "H2O", "name": "water", "formula": "H2O", "smiles": "O", "spin": "singlet"}, {"species": "P(NMe2)2(OH)", "name": "bis(dimethylamino)(hydroxy)phosphine", "formula": "C4H13N2OP", "spin": "singlet", "starts_relaxed": {"by the learned potential": 32, "by DFT, until clearly higher": 3}, "in_PBE0-D3(BJ)": {"bonds_to_the_centre": [{"ligand": "NMe2", "count": 1, "distances_Å": {"P–N": 1.679}, "bond_order": 0.96, "relaxed_force_constant_N_per_m": 401, "ligand's_intrinsic_charge_e": -0.28}, {"ligand": "NMe2", "count": 1, "distances_Å": {"P–N": 1.736}, "bond_order": 0.83, "relaxed_force_constant_N_per_m": 329, "ligand's_intrinsic_charge_e": -0.32}, {"ligand": "OH", "count": 1, "distances_Å": {"P–O": 1.645}, "bond_order": 0.81, "relaxed_force_constant_N_per_m": 392, "ligand's_intrinsic_charge_e": -0.44}], "angles_degrees": {"N–P–N": [98], "N–P–O": [97, 107]}, "centre's_charge_e": {"intrinsic": 1.04, "Bader": 2.16}, "dipole_moment_D": 2.36, "highest_filled_level_eV": -6.0, "orbital_gap_eV": 5.73, "zero_point_energy_kJ_per_mol": 475.6, "entropy_at_298_K_J_per_mol_K": 426, "strongest_harmonic_infrared_bands_[cm⁻¹,km/mol]": [[801, 171], [979, 179], [1008, 84], [2977, 188], [2999, 156]], "atoms_Å": "P 0.000 0.000 0.000; C 0.100 -1.516 -2.205; N -0.676 -1.116 -1.057; C -2.094 -1.342 -1.186; H 0.015 -2.595 -2.370; H -0.228 -1.007 -3.121; H 1.151 -1.276 -2.039; H -2.519 -0.792 -2.036; H -2.603 -1.032 -0.273; H -2.299 -2.407 -1.342; C -0.665 0.439 2.552; N -0.865 -0.464 1.432; C -0.679 -1.841 1.849; H 0.326 0.323 3.016; H -0.772 1.475 2.234; H -1.418 0.237 3.319; H -0.846 -2.518 1.013; H -1.401 -2.077 2.635; H 0.327 -2.031 2.251; O -0.785 1.425 -0.240; H -1.727 1.354 -0.049"}}, {"species": "HNMe2", "name": "dimethylamine", "formula": "C2H7N", "smiles": "CNC", "spin": "singlet"}], "run_times": ["search over shapes, conformers and spins, with the learned potential OrbMol-v2, 4 runs (3 to 28 atoms): 13 to 97 s each on 4 vCPUs (AMD EPYC).", "PBE0-D3(BJ) relaxations and vibrations, in the DFT code (28 atoms): 115 s on 16 vCPUs (AMD EPYC).", "single points in four functionals, with PBE0's charges and bond orders, in the DFT code, 2 runs (28 to 31 atoms): 91 to 118 s each on 16 vCPUs (AMD EPYC).", "PBE0-D3(BJ) relaxations and vibrations, in the DFT code, 2 runs (3 to 10 atoms): 7 to 17 s each on 4 vCPUs (AMD EPYC).", "single points in four functionals, with PBE0's charges and bond orders, in the DFT code, 2 runs (3 to 10 atoms): 13 to 28 s each on 4 vCPUs (AMD EPYC).", "PBE0-D3(BJ) relaxations and vibrations, in the DFT code (21 atoms): 137 s on 8 vCPUs (AMD EPYC).", "single points in four functionals, with PBE0's charges and bond orders, in the DFT code (21 atoms): 95 s on 8 vCPUs (AMD EPYC).", "CCSD(T) in a triple-zeta basis, and MP2 in a quadruple-zeta one, in the DFT code (28 atoms): 28 s on one H200.", "CCSD(T) in a triple-zeta basis, and MP2 in a quadruple-zeta one, in the DFT code (3 atoms): 3 s on 4 vCPUs (AMD EPYC).", "CCSD(T) in a triple-zeta basis, and MP2 in a quadruple-zeta one, in the DFT code (21 atoms): 424 s on 16 vCPUs (AMD EPYC).", "CCSD(T) in a triple-zeta basis, and MP2 in a quadruple-zeta one, in the DFT code (10 atoms): 11 s on 8 vCPUs (AMD EPYC).", "search for the saddle point, with the learned potential OrbMol-v2 (31 atoms): 643 s on 4 vCPUs (AMD EPYC).", "PBE0-D3(BJ) saddle search and vibrations, in the DFT code (31 atoms): 147 s on 16 vCPUs (AMD EPYC).", "CCSD(T) in a triple-zeta basis, and MP2 in a quadruple-zeta one, in the DFT code (31 atoms): 53 s on one H100."]}